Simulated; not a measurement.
{"material": "amorphous Si₀.₈Hf₀.₂O₂ on InAs", "family": "amorphous insulators on silicon, germanium and other cubic channels", "design": {"channel": "InAs", "host": "Si", "guest": "Hf", "share": 0.2, "nitrogen": 0}, "what": "one periodic stack of amorphous Si₀.₈Hf₀.₂O₂ and InAs(001), with two interfaces", "formula": "Hf11In48As40O122Si44", "method": "A stack is periodic, with two abrupt interfaces on InAs(001), and has no native oxide, interlayer, hydrogen or fixed charge. Both of the channel's faces end in In. The insulator has just enough extra anions to take the electrons of the faces' cut bonds. The insulator was melted and quenched between the faces by the learned potential PET-MAD, with every mass set to 25 u, under restraints that keep the channel whole, its back bonds free of anions, the anions apart and the film unpolarised. Then r²SCAN relaxed it for up to about eight steps at one k-point, with the channel's inner planes held, and lined up the two sides by the potentials at their atoms. The insulator's edges are medians over 6 cells of the glass alone, which PET-MAD quenched and r²SCAN relaxed. They are from PBE0 with 1/ε∞ of exact exchange, in one snapshot of PET-MAD's zero-point and 300 K vibrations. The channel's edges are HSE06's at r²SCAN's lattice, with the valence edge raised as spin–orbit coupling raises r²SCAN's. The code is our DFT code, but for the channel's lattice and spin–orbit shift and the glass's ε∞, which are VASP's.", "check_against_measurements": {"summary": "This method failed its check, against internal photoemission from one group on 12 channels and photoemission from seven groups on silicon. Between channels, a change in the insulator's conduction edge over the channel's valence edge was 0.68 eV off (root mean square), where 0.5 was allowed and predicting no change gives 0.70. A change of insulator was 0.69 eV off for electrons, against 0.64, and 0.87 for holes, against 0.92. Without silica, both were about twice as far off as predicting no change. Against internal photoemission, the conduction edges of insulators other than silica lay 0.5 eV too low on silicon, on average, and 0.5 eV too high on germanium. Barriers for holes were 0.7 eV too high on average, and Al₂O₃'s and HfO₂'s on silicon 0.9 to 2.3 eV too high. Nine of the alloy channels weren't compared, SiGe among them. The channel's gap, which the barrier for electrons subtracts, is unchecked, as are the density, the permittivity and the bonds.", "properties": {}}, "caveats": ["The potential feels no long-range field, and it sets where the ions near the interface end up, and so the interface's dipole. Melting eight pairs again in r²SCAN moved their mean barriers by up to 0.7 eV, and the standard errors leave that out.", "A stack has a gap if r²SCAN gives it over 0.3 eV at its one k-point. The others are averaged in, and the mean is unsound if they are the majority.", "By our own rule, a cell is partly crystallised if its cations' strongest Bragg peak is over half a perfect crystal's. Glassy ones have 0.15 to 0.4 of it, and some lie between.", "The hybrid's gaps of these glasses can miss those of real films by about 2 eV either way. Silica's is 9.9 eV against a measured 8.9 (Afanas'ev and Stesmans, 2000)."], "this_stack": {"electron_barrier_ev": 5.131, "hole_barrier_ev": 3.588, "r2scan_gap_at_one_k_point_ev": 1.044}, "mean_of_all_stacks": {"electron_barrier_ev": 4.952, "hole_barrier_ev": 3.768, "percent_with_a_gap": 100.0}, "partly_crystallised": false, "strongest_bragg_peak_of_the_cations": 0.18, "mean_atom_of_the_channel_faces": {"bonds_to_insulator_anions": 2.438, "bonds_to_insulator_cations": 0.188, "bonds_along_the_face": 0.0, "share_with_under_four_bonds": 0.0}, "largest_force_left_ev_angstrom": 0.27, "quench_ps": 13.8, "structure_from_learned_potential": {"lattice_angstrom": [[12.219, 0.0, 0.0], [0.0, 12.219, 0.0], [0.0, 0.0, 34.439]], "sites_fractional": [["In", 0.0055, 0.0414, 0.4367], ["In", 0.2344, 0.2584, 0.4384], ["In", 0.021, 0.4988, 0.4325], ["In", 0.24, 0.7164, 0.4397], ["In", 0.5526, 0.048, 0.4358], ["In", 0.7671, 0.2933, 0.4434], ["In", 0.4727, 0.49, 0.4446], ["In", 0.784, 0.7938, 0.4448], ["As", 0.1364, 0.3787, 0.387], ["As", 0.3813, 0.1342, 0.4025], ["As", 0.1273, 0.878, 0.4048], ["As", 0.3864, 0.6309, 0.3953], ["As", 0.6174, 0.3881, 0.401], ["As", 0.8745, 0.155, 0.3929], ["As", 0.6368, 0.8817, 0.3966], ["As", 0.8798, 0.6369, 0.4028], ["In", 0.0054, 0.2551, 0.3493], ["In", 0.2551, 0.9988, 0.3572], ["In", 0.0055, 0.7579, 0.3554], ["In", 0.2629, 0.5119, 0.3505], ["In", 0.5032, 0.2552, 0.3544], ["In", 0.7607, 0.01, 0.3536], ["In", 0.5103, 0.7608, 0.3529], ["In", 0.7516, 0.508, 0.3561], ["As", 0.125, 0.125, 0.3104], ["As", 0.375, 0.375, 0.3104], ["As", 0.125, 0.625, 0.3104], ["As", 0.375, 0.875, 0.3104], ["As", 0.625, 0.125, 0.3104], ["As", 0.875, 0.375, 0.3104], ["As", 0.625, 0.625, 0.3104], ["As", 0.875, 0.875, 0.3104], ["In", 0.0, 0.0, 0.2661], ["In", 0.25, 0.25, 0.2661], ["In", 0.0, 0.5, 0.2661], ["In", 0.25, 0.75, 0.2661], ["In", 0.5, 0.0, 0.2661], ["In", 0.75, 0.25, 0.2661], ["In", 0.5, 0.5, 0.2661], ["In", 0.75, 0.75, 0.2661], ["As", 0.125, 0.375, 0.2217], ["As", 0.375, 0.125, 0.2217], ["As", 0.125, 0.875, 0.2217], ["As", 0.375, 0.625, 0.2217], ["As", 0.625, 0.375, 0.2217], ["As", 0.875, 0.125, 0.2217], ["As", 0.625, 0.875, 0.2217], ["As", 0.875, 0.625, 0.2217], ["In", 0.0, 0.25, 0.1774], ["In", 0.25, 0.0, 0.1774], ["In", 0.0, 0.75, 0.1774], ["In", 0.25, 0.5, 0.1774], ["In", 0.5, 0.25, 0.1774], ["In", 0.75, 0.0, 0.1774], ["In", 0.5, 0.75, 0.1774], ["In", 0.75, 0.5, 0.1774], ["As", 0.125, 0.125, 0.133], ["As", 0.375, 0.375, 0.133], ["As", 0.125, 0.625, 0.133], ["As", 0.375, 0.875, 0.133], ["As", 0.625, 0.125, 0.133], ["As", 0.875, 0.375, 0.133], ["As", 0.625, 0.625, 0.133], ["As", 0.875, 0.875, 0.133], ["In", 0.0078, 0.9908, 0.0872], ["In", 0.2496, 0.2575, 0.0887], ["In", 0.9968, 0.5035, 0.0868], ["In", 0.2437, 0.7568, 0.0854], ["In", 0.5043, 0.9953, 0.0918], ["In", 0.7582, 0.2457, 0.0909], ["In", 0.4961, 0.5007, 0.0877], ["In", 0.7608, 0.7408, 0.0901], ["As", 0.1187, 0.3717, 0.0424], ["As", 0.3858, 0.1274, 0.0506], ["As", 0.1227, 0.8746, 0.0353], ["As", 0.369, 0.6262, 0.0387], ["As", 0.6342, 0.3714, 0.0484], ["As", 0.8722, 0.1153, 0.046], ["As", 0.6306, 0.869, 0.051], ["As", 0.8908, 0.643, 0.0388], ["In", 0.037, 0.188, 0.0035], ["In", 0.2688, 0.0102, 0.0027], ["In", 0.9758, 0.787, 0.9731], ["In", 0.2123, 0.5209, 0.9969], ["In", 0.5355, 0.2112, 0.0062], ["In", 0.7535, 0.983, 0.002], ["In", 0.5116, 0.7551, 0.0024], ["In", 0.7245, 0.5354, 0.0104], ["O", 0.3164, 0.2465, 0.7935], ["O", 0.6623, 0.7352, 0.8806], ["O", 0.1263, 0.6747, 0.8905], ["O", 0.7561, 0.8322, 0.5039], ["Si", 0.656, 0.7903, 0.5315], ["O", 0.931, 0.5482, 0.505], ["O", 0.7575, 0.5112, 0.9086], ["O", 0.8842, 0.2324, 0.6714], ["O", 0.3306, 0.4013, 0.4628], ["O", 0.5935, 0.889, 0.5548], ["O", 0.351, 0.9862, 0.7057], ["O", 0.1405, 0.0734, 0.9128], ["O", 0.212, 0.3955, 0.5933], ["Si", 0.373, 0.2556, 0.8361], ["O", 0.5235, 0.001, 0.908], ["Si", 0.1981, 0.9574, 0.5826], ["Si", 0.6882, 0.572, 0.724], ["O", 0.4031, 0.7225, 0.5564], ["Si", 0.6632, 0.4591, 0.8805], ["O", 0.4356, 0.3956, 0.7556], ["Hf", 0.226, 0.7627, 0.5425], ["O", 0.5531, 0.4544, 0.907], ["O", 0.9215, 0.1452, 0.6038], ["Si", 0.202, 0.3252, 0.6338], ["Si", 0.3599, 0.6343, 0.8222], ["Si", 0.5561, 0.5283, 0.6517], ["Si", 0.3766, 0.8552, 0.7012], ["Si", 0.2198, 0.6874, 0.7448], ["O", 0.6045, 0.9708, 0.4853], ["Si", 0.23, 0.4604, 0.4874], ["Si", 0.4188, 0.0619, 0.8879], ["Si", 0.0803, 0.7685, 0.8052], ["Si", 0.8895, 0.1706, 0.8909], ["O", 0.3119, 0.5349, 0.8482], ["O", 0.2819, 0.7723, 0.7161], ["O", 0.6408, 0.6484, 0.975], ["O", 0.9153, 0.6976, 0.562], ["Si", 0.8796, 0.5611, 0.912], ["O", 0.5857, 0.527, 0.6971], ["Si", 0.1552, 0.4512, 0.7112], ["Si", 0.5914, 0.0051, 0.5314], ["Si", 0.7318, 0.243, 0.7626], ["O", 0.6961, 0.3364, 0.8666], ["O", 0.6021, 0.0614, 0.9778], ["Si", 0.8068, 0.66, 0.5862], ["Si", 0.6679, 0.2203, 0.8877], ["Si", 0.4413, 0.6895, 0.5116], ["O", 0.4646, 0.3519, 0.8338], ["O", 0.8806, 0.4633, 0.6533], ["O", 0.7917, 0.3181, 0.6079], ["O", 0.7068, 0.0657, 0.5399], ["O", 0.1476, 0.3562, 0.4899], ["O", 0.3235, 0.2737, 0.6422], ["O", 0.7864, 0.954, 0.8258], ["O", 0.9581, 0.2904, 0.9672], ["O", 0.8052, 0.707, 0.6296], ["Si", 0.5641, 0.8994, 0.7542], ["O", 0.3271, 0.7497, 0.4926], ["Si", 0.8333, 0.1801, 0.7105], ["O", 0.1811, 0.9163, 0.5371], ["Si", 0.5893, 0.1391, 0.6496], ["Si", 0.4424, 0.0767, 0.7204], ["O", 0.3357, 0.9681, 0.8742], ["Hf", 0.7807, 0.0364, 0.4895], ["O", 0.7996, 0.496, 0.7215], ["O", 0.43, 0.1424, 0.8507], ["Si", 0.0062, 0.3489, 0.9299], ["O", 0.1715, 0.8369, 0.8281], ["Si", 0.807, 0.9299, 0.721], ["Si", 0.759, 0.0832, 0.8288], ["O", 0.667, 0.3449, 0.7788], ["O", 0.6439, 0.5796, 0.7673], ["O", 0.5255, 0.3486, 0.974], ["O", 0.2693, 0.2804, 0.866], ["O", 0.8645, 0.15, 0.8451], ["O", 0.7507, 0.4077, 0.4902], ["O", 0.3641, 0.3555, 0.9249], ["Si", 0.193, 0.5121, 0.5735], ["Si", 0.8477, 0.8538, 0.8029], ["Si", 0.8261, 0.7235, 0.6764], ["O", 0.3881, 0.8266, 0.6552], ["O", 0.7018, 0.2091, 0.7168], ["O", 0.866, 0.2448, 0.7507], ["Si", 0.4431, 0.3254, 0.6294], ["O", 0.502, 0.0196, 0.7578], ["Si", 0.8282, 0.2059, 0.6297], ["Hf", 0.5467, 0.4463, 0.7946], ["O", 0.5857, 0.8509, 0.9552], ["Hf", 0.0313, 0.238, 0.5075], ["Si", 0.9113, 0.5119, 0.6963], ["O", 0.912, 0.1316, 0.4905], ["O", 0.241, 0.8345, 0.5971], ["O", 0.6995, 0.7008, 0.5623], ["O", 0.1153, 0.1549, 0.4616], ["O", 0.0483, 0.8753, 0.9276], ["O", 0.1043, 0.4703, 0.8668], ["O", 0.1726, 0.558, 0.4601], ["Si", 0.4955, 0.3503, 0.9289], ["O", 0.775, 0.196, 0.9144], ["O", 0.5549, 0.2398, 0.9108], ["Si", 0.1882, 0.6694, 0.9331], ["O", 0.5309, 0.0785, 0.6125], ["O", 0.8633, 0.6708, 0.9383], ["Si", 0.3422, 0.3023, 0.7518], ["O", 0.3705, 0.1269, 0.9251], ["O", 0.1173, 0.2245, 0.6275], ["O", 0.0922, 0.6962, 0.5208], ["O", 0.9351, 0.3708, 0.4606], ["O", 0.7205, 0.1304, 0.7874], ["O", 0.0207, 0.0327, 0.9776], ["O", 0.2511, 0.5499, 0.9362], ["O", 0.6491, 0.5277, 0.8413], ["Si", 0.0535, 0.1393, 0.5986], ["O", 0.6642, 0.4824, 0.63], ["O", 0.8705, 0.9388, 0.4521], ["O", 0.2511, 0.5114, 0.5302], ["O", 0.2058, 0.167, 0.9826], ["O", 0.7192, 0.1332, 0.6389], ["O", 0.3686, 0.7408, 0.8496], ["O", 0.6787, 0.9234, 0.7313], ["Hf", 0.4205, 0.1354, 0.5793], ["O", 0.8164, 0.5269, 0.5839], ["O", 0.8518, 0.0497, 0.7085], ["O", 0.7787, 0.7425, 0.8058], ["O", 0.5368, 0.0805, 0.6867], ["O", 0.1083, 0.661, 0.9708], ["O", 0.1701, 0.4155, 0.6655], ["O", 0.1971, 0.5756, 0.7196], ["O", 0.3866, 0.1967, 0.7257], ["O", 0.4812, 0.0768, 0.5316], ["O", 0.5752, 0.8303, 0.7937], ["O", 0.0904, 0.0103, 0.6029], ["O", 0.9279, 0.644, 0.6887], ["O", 0.5463, 0.2655, 0.6495], ["Si", 0.998, 0.6175, 0.5391], ["O", 0.0628, 0.5319, 0.567], ["O", 0.9694, 0.8293, 0.8181], ["O", 0.7203, 0.6852, 0.7013], ["O", 0.6598, 0.117, 0.8582], ["O", 0.695, 0.1388, 0.4549], ["O", 0.9328, 0.0562, 0.9079], ["O", 0.4499, 0.4517, 0.6411], ["O", 0.4102, 0.942, 0.9763], ["O", 0.2285, 0.3598, 0.7343], ["O", 0.2918, 0.6544, 0.7823], ["Hf", 0.6333, 0.698, 0.8231], ["O", 0.8416, 0.852, 0.6842], ["O", 0.9281, 0.5957, 0.8704], ["O", 0.0871, 0.1729, 0.5545], ["O", 0.2456, 0.6217, 0.5934], ["O", 0.9306, 0.344, 0.5337], ["Hf", 0.3766, 0.7156, 0.6161], ["O", 0.0206, 0.4569, 0.7148], ["O", 0.8111, 0.8614, 0.9643], ["Hf", 0.2602, 0.8321, 0.875], ["O", 0.2893, 0.0502, 0.5864], ["Hf", 0.7097, 0.7498, 0.9348], ["O", 0.5612, 0.7399, 0.5029], ["Si", 0.0365, 0.0069, 0.9319], ["Si", 0.5236, 0.9712, 0.9541], ["Si", 0.0582, 0.5907, 0.8609], ["O", 0.1106, 0.7529, 0.7593], ["Hf", 0.2304, 0.2004, 0.9266], ["O", 0.0753, 0.6402, 0.8185], ["Hf", 0.2531, 0.4382, 0.8881], ["O", 0.27, 0.7707, 0.93], ["O", 0.969, 0.2769, 0.8923], ["Si", 0.8767, 0.4227, 0.5019], ["O", 0.1415, 0.3477, 0.9292], ["O", 0.5097, 0.6415, 0.6327], ["Si", 0.7885, 0.4453, 0.6203], ["O", 0.4435, 0.2951, 0.5833], ["O", 0.4829, 0.6046, 0.8094], ["O", 0.4893, 0.8285, 0.7237], ["O", 0.8726, 0.8899, 0.7585], ["O", 0.9622, 0.4748, 0.9315], ["O", 0.4459, 0.5676, 0.4959]]}, "structure_after_r2scan": {"lattice_angstrom": [[12.219, 0.0, 0.0], [0.0, 12.219, 0.0], [0.0, 0.0, 34.439]], "sites_fractional": [["In", 0.9976, 0.0303, 0.4427], ["In", 0.2213, 0.2523, 0.4447], ["In", 0.0212, 0.496, 0.4379], ["In", 0.2291, 0.705, 0.4368], ["In", 0.5457, 0.0374, 0.437], ["In", 0.7641, 0.2872, 0.4467], ["In", 0.4585, 0.4715, 0.4445], ["In", 0.7732, 0.7938, 0.4484], ["As", 0.1302, 0.3726, 0.3907], ["As", 0.373, 0.1304, 0.4054], ["As", 0.1201, 0.8735, 0.4056], ["As", 0.3838, 0.6222, 0.3959], ["As", 0.6176, 0.3839, 0.4019], ["As", 0.8718, 0.1461, 0.3965], ["As", 0.6362, 0.8788, 0.3961], ["As", 0.8797, 0.6363, 0.4061], ["In", 0.0, 0.25, 0.3511], ["In", 0.252, 0.9977, 0.3581], ["In", 0.9997, 0.7523, 0.356], ["In", 0.2552, 0.5036, 0.3516], ["In", 0.4984, 0.2505, 0.3559], ["In", 0.7587, 0.0082, 0.3535], ["In", 0.5065, 0.7563, 0.3534], ["In", 0.7529, 0.5087, 0.3576], ["As", 0.125, 0.125, 0.3104], ["As", 0.375, 0.375, 0.3104], ["As", 0.125, 0.625, 0.3104], ["As", 0.375, 0.875, 0.3104], ["As", 0.625, 0.125, 0.3104], ["As", 0.875, 0.375, 0.3104], ["As", 0.625, 0.625, 0.3104], ["As", 0.875, 0.875, 0.3104], ["In", 0.0, 0.0, 0.2661], ["In", 0.25, 0.25, 0.2661], ["In", 0.0, 0.5, 0.2661], ["In", 0.25, 0.75, 0.2661], ["In", 0.5, 0.0, 0.2661], ["In", 0.75, 0.25, 0.2661], ["In", 0.5, 0.5, 0.2661], ["In", 0.75, 0.75, 0.2661], ["As", 0.125, 0.375, 0.2217], ["As", 0.375, 0.125, 0.2217], ["As", 0.125, 0.875, 0.2217], ["As", 0.375, 0.625, 0.2217], ["As", 0.625, 0.375, 0.2217], ["As", 0.875, 0.125, 0.2217], ["As", 0.625, 0.875, 0.2217], ["As", 0.875, 0.625, 0.2217], ["In", 0.0, 0.25, 0.1774], ["In", 0.25, 0.0, 0.1774], ["In", 0.0, 0.75, 0.1774], ["In", 0.25, 0.5, 0.1774], ["In", 0.5, 0.25, 0.1774], ["In", 0.75, 0.0, 0.1774], ["In", 0.5, 0.75, 0.1774], ["In", 0.75, 0.5, 0.1774], ["As", 0.125, 0.125, 0.133], ["As", 0.375, 0.375, 0.133], ["As", 0.125, 0.625, 0.133], ["As", 0.375, 0.875, 0.133], ["As", 0.625, 0.125, 0.133], ["As", 0.875, 0.375, 0.133], ["As", 0.625, 0.625, 0.133], ["As", 0.875, 0.875, 0.133], ["In", 0.0096, 0.9875, 0.0882], ["In", 0.2437, 0.2599, 0.0874], ["In", 0.9948, 0.5035, 0.0868], ["In", 0.2471, 0.7506, 0.0862], ["In", 0.5008, 0.999, 0.0909], ["In", 0.7562, 0.2488, 0.0886], ["In", 0.5017, 0.4934, 0.0856], ["In", 0.7572, 0.7431, 0.0907], ["As", 0.0955, 0.3561, 0.0425], ["As", 0.3813, 0.1297, 0.0495], ["As", 0.133, 0.8769, 0.0369], ["As", 0.3586, 0.6123, 0.0408], ["As", 0.6456, 0.3788, 0.0414], ["As", 0.8505, 0.0875, 0.0493], ["As", 0.6228, 0.8653, 0.0514], ["As", 0.8913, 0.6507, 0.0423], ["In", 0.0055, 0.1517, 0.0047], ["In", 0.2746, 0.0113, 0.9987], ["In", 0.9876, 0.8041, 0.9804], ["In", 0.1959, 0.5055, 0.0025], ["In", 0.5342, 0.2168, 0.0068], ["In", 0.7432, 0.9587, 0.9961], ["In", 0.4877, 0.7555, 0.0074], ["In", 0.7297, 0.5574, 0.0048], ["O", 0.2671, 0.2116, 0.7978], ["O", 0.6288, 0.7095, 0.8828], ["O", 0.0796, 0.6501, 0.8979], ["O", 0.7268, 0.7555, 0.5028], ["Si", 0.6253, 0.7406, 0.5312], ["O", 0.9044, 0.5493, 0.5103], ["O", 0.7065, 0.4643, 0.9095], ["O", 0.8324, 0.2079, 0.6771], ["O", 0.3279, 0.3805, 0.4671], ["O", 0.5753, 0.8524, 0.5507], ["O", 0.2946, 0.9574, 0.7089], ["O", 0.0941, 0.0767, 0.9114], ["O", 0.1554, 0.3732, 0.5978], ["Si", 0.3164, 0.2329, 0.8407], ["O", 0.4845, 0.9872, 0.9124], ["Si", 0.1591, 0.9514, 0.5835], ["Si", 0.632, 0.5457, 0.7272], ["O", 0.3473, 0.7035, 0.5569], ["Si", 0.6072, 0.4269, 0.8814], ["O", 0.3752, 0.3669, 0.7594], ["Hf", 0.187, 0.7766, 0.537], ["O", 0.4979, 0.4296, 0.9087], ["O", 0.8761, 0.1202, 0.6096], ["Si", 0.1505, 0.3072, 0.639], ["Si", 0.3019, 0.6161, 0.827], ["Si", 0.5108, 0.5024, 0.6529], ["Si", 0.3161, 0.8255, 0.7052], ["Si", 0.1592, 0.6638, 0.7503], ["O", 0.6122, 0.9507, 0.484], ["Si", 0.2405, 0.4627, 0.4941], ["Si", 0.368, 0.0332, 0.8973], ["Si", 0.0212, 0.7504, 0.8107], ["Si", 0.8379, 0.1404, 0.8904], ["O", 0.2531, 0.5113, 0.8505], ["O", 0.2188, 0.7488, 0.7213], ["O", 0.6078, 0.6609, 0.9775], ["O", 0.8747, 0.6837, 0.5702], ["Si", 0.8235, 0.5175, 0.9172], ["O", 0.5338, 0.4986, 0.6991], ["Si", 0.0988, 0.424, 0.7175], ["Si", 0.5828, 0.9708, 0.5301], ["Si", 0.6687, 0.2197, 0.766], ["O", 0.634, 0.3026, 0.868], ["O", 0.5851, 0.0633, 0.9803], ["Si", 0.767, 0.6327, 0.5914], ["Si", 0.6138, 0.1904, 0.8918], ["Si", 0.3908, 0.6721, 0.5135], ["O", 0.4072, 0.3289, 0.8381], ["O", 0.8316, 0.4348, 0.66], ["O", 0.7469, 0.2923, 0.6122], ["O", 0.6908, 0.0383, 0.5438], ["O", 0.148, 0.3549, 0.4941], ["O", 0.2721, 0.2593, 0.6478], ["O", 0.7208, 0.9268, 0.8276], ["O", 0.9139, 0.2406, 0.9679], ["O", 0.7556, 0.6781, 0.6349], ["Si", 0.5051, 0.8686, 0.7579], ["O", 0.3005, 0.7546, 0.4911], ["Si", 0.7737, 0.1567, 0.7149], ["O", 0.1415, 0.9282, 0.5361], ["Si", 0.5397, 0.1105, 0.6546], ["Si", 0.3865, 0.0463, 0.7236], ["O", 0.2884, 0.9401, 0.8825], ["Hf", 0.7686, 0.054, 0.4938], ["O", 0.7441, 0.4706, 0.7273], ["O", 0.3678, 0.1279, 0.8643], ["Si", 0.9556, 0.3103, 0.932], ["O", 0.1111, 0.8209, 0.8332], ["Si", 0.7487, 0.9041, 0.7246], ["Si", 0.6946, 0.0564, 0.8305], ["O", 0.6054, 0.3223, 0.7825], ["O", 0.5822, 0.5555, 0.7701], ["O", 0.4598, 0.3441, 0.9792], ["O", 0.2086, 0.2631, 0.8678], ["O", 0.8041, 0.1199, 0.8456], ["O", 0.738, 0.3957, 0.4938], ["O", 0.3133, 0.3214, 0.9262], ["Si", 0.1589, 0.4964, 0.5816], ["Si", 0.7893, 0.8299, 0.805], ["Si", 0.7731, 0.6968, 0.6814], ["O", 0.3258, 0.7945, 0.6596], ["O", 0.6423, 0.1896, 0.7198], ["O", 0.8033, 0.2173, 0.7561], ["Si", 0.3929, 0.2958, 0.6325], ["O", 0.4438, 0.9891, 0.7615], ["Si", 0.7807, 0.1806, 0.6347], ["Hf", 0.4846, 0.4238, 0.7971], ["O", 0.6141, 0.8728, 0.954], ["Hf", 0.0205, 0.2462, 0.512], ["Si", 0.8574, 0.4857, 0.7027], ["O", 0.8883, 0.1597, 0.4922], ["O", 0.1967, 0.8227, 0.5934], ["O", 0.6575, 0.6617, 0.5669], ["O", 0.1014, 0.1473, 0.4685], ["O", 0.0451, 0.8647, 0.9206], ["O", 0.0462, 0.45, 0.8729], ["O", 0.1704, 0.5545, 0.4655], ["Si", 0.4443, 0.3302, 0.9335], ["O", 0.7257, 0.1628, 0.9158], ["O", 0.5121, 0.2169, 0.9212], ["Si", 0.1536, 0.6435, 0.938], ["O", 0.4893, 0.0475, 0.6164], ["O", 0.8008, 0.6131, 0.9492], ["Si", 0.2849, 0.2704, 0.7555], ["O", 0.3196, 0.0811, 0.9391], ["O", 0.0655, 0.2061, 0.6341], ["O", 0.0506, 0.7031, 0.5253], ["O", 0.9289, 0.3742, 0.4658], ["O", 0.6507, 0.1073, 0.7906], ["O", 0.9848, 0.9946, 0.9742], ["O", 0.2112, 0.5215, 0.9401], ["O", 0.5956, 0.4993, 0.8434], ["Si", 0.0079, 0.1248, 0.6028], ["O", 0.6226, 0.4597, 0.6329], ["O", 0.8586, 0.938, 0.4664], ["O", 0.2243, 0.4985, 0.5401], ["O", 0.1672, 0.1514, 0.9859], ["O", 0.6706, 0.1094, 0.6443], ["O", 0.3012, 0.7176, 0.8562], ["O", 0.6215, 0.8908, 0.7359], ["Hf", 0.3974, 0.1019, 0.5769], ["O", 0.785, 0.5007, 0.5896], ["O", 0.7862, 0.026, 0.7126], ["O", 0.7242, 0.7159, 0.8057], ["O", 0.4842, 0.0495, 0.6909], ["O", 0.0817, 0.6465, 0.9778], ["O", 0.116, 0.3945, 0.6716], ["O", 0.139, 0.5474, 0.7278], ["O", 0.3303, 0.1663, 0.7294], ["O", 0.4695, 0.0392, 0.5309], ["O", 0.5173, 0.8014, 0.7979], ["O", 0.0538, 0.9983, 0.6062], ["O", 0.8737, 0.618, 0.6956], ["O", 0.4921, 0.2344, 0.6544], ["Si", 0.9649, 0.6177, 0.5453], ["O", 0.0358, 0.5398, 0.5735], ["O", 0.9083, 0.8091, 0.8235], ["O", 0.6662, 0.6599, 0.706], ["O", 0.6001, 0.0888, 0.8621], ["O", 0.6726, 0.1424, 0.4588], ["O", 0.8897, 0.0272, 0.9066], ["O", 0.4095, 0.4234, 0.6406], ["O", 0.4208, 0.908, 0.9826], ["O", 0.1693, 0.3288, 0.7404], ["O", 0.2347, 0.6372, 0.7874], ["Hf", 0.5819, 0.67, 0.8253], ["O", 0.7865, 0.8259, 0.6887], ["O", 0.8758, 0.5779, 0.8803], ["O", 0.0427, 0.163, 0.5594], ["O", 0.2202, 0.5806, 0.6107], ["O", 0.92, 0.3496, 0.5389], ["Hf", 0.3339, 0.691, 0.6179], ["O", 0.9645, 0.4291, 0.7223], ["O", 0.8191, 0.8295, 0.9648], ["Hf", 0.1943, 0.8145, 0.8818], ["O", 0.2586, 0.035, 0.5882], ["Hf", 0.6906, 0.7383, 0.9341], ["O", 0.519, 0.6914, 0.5069], ["Si", 0.004, 0.9905, 0.9269], ["Si", 0.5196, 0.9655, 0.9568], ["Si", 0.0042, 0.5724, 0.8681], ["O", 0.0493, 0.7281, 0.765], ["Hf", 0.1941, 0.1892, 0.9297], ["O", 0.0168, 0.6239, 0.8262], ["Hf", 0.1967, 0.4175, 0.89], ["O", 0.2354, 0.7435, 0.9346], ["O", 0.915, 0.2481, 0.8927], ["Si", 0.8615, 0.4218, 0.5061], ["O", 0.0898, 0.3206, 0.9325], ["O", 0.4668, 0.6179, 0.6351], ["Si", 0.7465, 0.4198, 0.6246], ["O", 0.3975, 0.2594, 0.5868], ["O", 0.4256, 0.5825, 0.8155], ["O", 0.4288, 0.7978, 0.7279], ["O", 0.8193, 0.8705, 0.7619], ["O", 0.9055, 0.4325, 0.9371], ["O", 0.3686, 0.551, 0.4953]]}, "definitions": "The barrier for holes is the channel's valence edge less the insulator's, and that for electrons is the insulator's conduction edge less the channel's. By our own rule, the glass's valence edge passes over one filled level for every 20 anions, which in oxides usually puts it 0.2 to 0.7 eV under the highest, and with nitrogen can put it further. Its conduction edge passes over up to as many empty levels that are spread over fewer than ten atoms.", "run_times": ["r²SCAN and HSE06 on the channel's crystal in our DFT code (8 atoms): 52 s on 16 vCPUs (AMD EPYC).", "melt, quench and vibrations of the glass with PET-MAD, 6 runs (105 atoms): 878 to 936 s each on 4 vCPUs (Intel Xeon).", "r²SCAN relaxation of the glass in our DFT code, 6 runs (105 atoms): 92 to 231 s each on 16 vCPUs (AMD EPYC, Intel Xeon).", "levels of the glass in our DFT code, once with HSE06 and twice with dielectric-dependent PBE0, 6 runs (105 atoms): 227 to 608 s each on 16 vCPUs (AMD EPYC, Intel Xeon).", "melt and quench of the insulator on the channel with PET-MAD, 10 runs (265 atoms): 1,218 to 4,780 s each on 16 vCPUs (AMD EPYC).", "r²SCAN relaxation of the stack in our DFT code, 10 runs (265 atoms): 267 to 689 s each on 16 vCPUs (AMD EPYC, Intel Xeon)."]}